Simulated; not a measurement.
{"formula": "Cs3La2PaSe6", "space_group": "C2/m", "property": "band gap", "method": {"name": "HSE06, without phonons or spin–orbit coupling", "program": "dft", "known_error": "In our tests HSE06 left no gap in two magnets that are measured to have one of about 1 eV or more."}, "notes": ["The calculation keeps the crystal's symmetry, so it could miss a gap that needs orbitals or charges to order, or atoms to pair.", "The remaining notes are on the crystal's structure and ground state.", "Few compounds of Pa have been made, so a missing competing phase is likelier than usual.", "A partly filled 5f shell has several states in r²SCAN, and a calculation can end in one that is up to 0.1 eV per atom above the lowest, with another gap and another ranking of the magnetic orders.", "r²SCAN puts the filled 5f levels of protactinium too high and the empty ones too low, which can close a gap.", "r²SCAN+rVV10 can give a metal moments that are too large, or that the real one lacks, and can choose the wrong order."], "caution": "The crystal's structure or ground state is in some doubt; see the notes after the results.", "structure": {"cell": {"a": 7.591, "b": 13.159, "c": 8.711, "beta": 106.9}, "sites": [["Cs", "2a", 0, 0, 0], ["Cs", "4g", 0, 0.3302, 0], ["La", "4h", 0, 0.1655, 0.5], ["Pa", "2d", 0, 0.5, 0.5], ["Se", "4i", 0.2432, 0, 0.6951], ["Se", "8j", 0.2248, 0.3385, 0.6926]], "relaxed_in": "r²SCAN+rVV10", "starting_structure": "a calculated one from the Alexandria database"}, "values": {"band_gap_eV": 0.0}, "ground_state": {"method": "r²SCAN+rVV10", "program": "dft", "energy_above_hull_meV_per_atom": 15, "band_gap_eV": 0.0, "band_gap_with_spin_orbit_eV": 0.0, "magnetic_order": "antiferromagnetic"}, "notes_on_the_results": {"notes": ["The remaining notes are on the crystal's structure and ground state.", "The ground state's moments on protactinium are the spins alone, without the orbital moments that spin–orbit coupling brings. The real moments on protactinium, and their order, may be quite different, or they may vanish."]}, "run_times": {"this_property": ["HSE06 single point with band energies, 2 runs (24 atoms, 12 k-points, bands at 9 k-points, spin-polarised): 22 to 33 min each on 32 vCPUs (Intel Xeon).", "PBEsol+U single point, 3 runs (24 atoms, 4 k-points, spin-polarised): 61 s to 15 min each on 4 vCPUs (Intel Xeon), summing to 18 min.", "PBEsol+U search for the lowest filling of the orbitals (24 atoms, 4 k-points, spin-polarised, light settings): 3.7 min on 4 vCPUs (Intel Xeon).", "Together these used 31 vCPU-hours."]}}